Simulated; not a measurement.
{"material": "amorphous Ge₄₄As₂₀Te₃₆", "nominal_atomic_percent": {"As": 20.0, "Ge": 44.0, "Te": 36.0}, "how_its_cells_were_made": "A learned potential (a NEP) cooled 6 melts of about 100 atoms (starting temperature 1200 K) at 0.7 K/ps, under 0.3 GPa, and another, PET-MAD, annealed them. VASP, in r²SCAN+rVV10 without spin, then relaxed each glass's atoms and volume at 0 K. The melts were cooled under a load, which was chosen to bring six trial glasses near their measured densities. So fast a quench leaves more disorder than a real glass has, and the composition may really crystallise or unmix.", "cells": 6, "density": {"method": "The volume that VASP's r²SCAN+rVV10 gave after the learned potential's quench.", "known_error": "It was about 4% under the measured density in 32 chalcogenide glasses and films.", "g_per_cm3": 5.33}, "thermal_conductivity": {"method": "Calculated by the harmonic theory of Allen and Feldman, in r²SCAN+rVV10 without spin, by our plane-wave PAW DFT code. That relaxed each cell's atoms again at its volume, to 0.003 eV/Å, and found its force constants by perturbation theory, at 300 eV and Γ. They were interpolated to 4×4×4 wavevectors. The long-ranged forces of the Born charges are left out in every cell, and the levels there are smeared by 0.05 eV. A mode's diffusivity sums its couplings to the others by the heat flux, and we gave that sum's delta function a Gaussian's standard deviation of 0.38 to 0.4 meV, which is four spacings of the lower half of the modes. The modes have Bose–Einstein statistics, and the structure is frozen at every temperature. Anharmonicity, the long free paths of sound waves, any electrons' heat and a film's interfaces are left out.", "known_error": "It usually reads low, and it failed its check on changes. For about 35 chalcogenide glasses and films at room temperature, it gave a median of about 0.75 of the measured value, and 0.6 to 1.15 for eight in ten. Most bulk selenides read about 0.7, as did Ge₂Sb₂Te₅, the best-measured film, while one laboratory's films and two Te-rich glasses mostly read high. It followed the changes among bulk Ge–Ga–Se glasses, but among like tellurides it did worse than assuming none. Other temperatures are unchecked, and many such glasses soften or crystallise below 600 K.", "numerical_tests": "In tests on about ten chalcogenide cells, another k-point moved the value at 300 K by up to 4%, and the recommended 500 eV by about 1% at most. Leaving out the Born charges' forces lowered it by 2 to 6%. VASP's force constants, with our own sum, gave 7% more in one cell. Twice the atoms moved GeSe₂'s by −1 ± 3%.", "cautions": ["Some of these results are doubtful; see the notes after them."], "at_300_k_w_per_m_k": 0.171, "its_standard_error_over_the_cells": 0.005, "by_cell_at_300_k_w_per_m_k": {"1": 0.163, "2": 0.19, "3": 0.167, "4": 0.156, "5": 0.174, "6": 0.178}, "thermal_diffusivity_at_300_k_mm2_per_s": 0.125, "by_temperature_w_per_m_k": {"100 K": 0.156, "150 K": 0.165, "200 K": 0.169, "250 K": 0.17, "300 K": 0.171, "400 K": 0.172, "500 K": 0.173, "600 K": 0.173}, "notes_on_the_results": {"cautions": ["In cell 3, some interpolated modes away from Γ are imaginary, and are left out.", "Cell 1: Its response to a field was very uneven, or off by over 10% by the program's estimate, so it was run again without the field."]}}, "minimum_thermal_conductivity": {"method": "Cahill and Pohl's formula, for comparison, with the speeds of sound from Voigt's averages of VASP's r²SCAN+rVV10 elastic constants. For those a learned potential proposed how the ions follow a strain.", "known_error": "It reads high. For about 35 chalcogenides, the value at 300 K was a median 1.3 times the measured one, and 1.1 to 2.1 for eight in ten. Such cells' Young's moduli average about 14% under the measured ones, so the speeds are probably a little low.", "longitudinal_and_transverse_speeds_km_per_s": [2.73, 1.51], "at_300_k_w_per_m_k": 0.33, "at_high_temperature_w_per_m_k": 0.34}, "thermodynamics": {"method": "Our harmonic sums over the same r²SCAN+rVV10 modes of our DFT code, at constant volume.", "known_error": "They weren't checked against measurements. They leave out anharmonicity, expansion, the glass transition and the configurational entropy.", "heat_capacity_j_per_g_k": {"100 K": 0.197, "150 K": 0.23, "200 K": 0.245, "250 K": 0.253, "300 K": 0.258, "400 K": 0.262, "500 K": 0.265, "600 K": 0.266}, "vibrational_entropy_at_300_k_j_per_k_and_mole_of_atoms": 42.4, "zero_point_energy_mev_per_atom": 24.1}, "vibrations": {"method": "Our sums over the same harmonic r²SCAN+rVV10 modes and Allen–Feldman diffusivities of our DFT code, with the cells pooled. A participation ratio is 1 where all atoms share a mode's energy equally.", "known_error": "They weren't checked against measurements. In four cells of various glasses, VASP's wavenumbers agreed within about 5 cm⁻¹ (root mean square). So small a cell describes the lowest band poorly, and overstates a localised mode's participation ratio.", "columns": ["per cent of the modes", "their mean diffusivity in mm²/s", "per cent of the conductivity at 300 K", "their mean participation ratio at Γ"], "by_wavenumber_per_cm": {"0 to 20": [1.5, 0.665, 8.4, 0.27], "20 to 40": [7.8, 0.326, 21.1, 0.37], "40 to 60": [12.3, 0.235, 24.2, 0.43], "60 to 80": [13.4, 0.178, 19.8, 0.46], "80 to 100": [10.2, 0.128, 10.8, 0.43], "100 to 120": [5.3, 0.086, 3.8, 0.31], "120 to 140": [5.9, 0.059, 2.9, 0.24], "140 to 160": [6.7, 0.047, 2.6, 0.21], "160 to 180": [6.6, 0.035, 1.8, 0.18], "180 to 200": [7.0, 0.025, 1.4, 0.15], "200 to 220": [7.7, 0.025, 1.5, 0.16], "220 to 240": [7.1, 0.023, 1.3, 0.14], "240 to 260": [4.8, 0.015, 0.5, 0.09], "260 to 280": [3.0, 0.006, 0.1, 0.06], "280 to 300": [0.4, 0.002, 0.0, 0.03]}}, "run_times": ["r²SCAN+rVV10 relaxation, perturbation theory with a field and Allen–Feldman sums in our DFT code (100 atoms): 1,059 s on 16 vCPUs (AMD EPYC).", "r²SCAN+rVV10 relaxation, perturbation theory and Allen–Feldman sums in our DFT code, 6 runs (100 atoms): 890 to 1,075 s each on 16 vCPUs (AMD EPYC)."]}